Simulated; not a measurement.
{"formula": "SrMoO4", "space_group": "I4_1/a", "property": "the elastic constants, and the bulk, shear and Young's moduli, in a hybrid", "method": {"name": "small strains in a hybrid, starting from the crystal as relaxed in r²SCANh", "program": "dft", "run_in": "r²SCANh", "as_run": ["The DFT code strained the relaxed crystal in r²SCANh. Its stresses are corrected for a coarse k-mesh by runs of r²SCAN."], "in_general": "The crystal is strained slightly along each independent direction, in the hybrid that relaxed it and its own magnetic order. Each cell's atoms are relaxed on a coarse k-mesh, and r²SCAN's change of stress on a fine one corrects for that, except in a magnetic or correlated insulator, or where a strain nearly closes r²SCAN's gap. The moduli are Hill's means at 0 K. The DFT code relaxes the crystal and each strained cell's atoms, and gives the stresses. Our own scripts combine them and fit the constants."}, "notes": ["The DFT code strained the relaxed crystal in r²SCANh. Its stresses are corrected for a coarse k-mesh by runs of r²SCAN."], "values": {"bulk_modulus_in_GPa": 75, "shear_modulus_in_GPa": 37, "Young's_modulus_in_GPa": 95}, "structure": {"origin_choice": 2, "cell": {"a": 5.401, "c": 11.938}, "sites": [["Sr", "4a", 0, 0.25, 0.125], ["Mo", "4b", 0, 0.25, 0.625], ["O", "16f", 0.1385, 0.0147, 0.7065]], "relaxed_in": "r²SCANh", "starting_structure": "a measured one from the Crystallography Open Database"}, "notes_on_the_results": {"notes": ["Elastic constants in GPa (atoms relaxed under strains of about 1%, x along a and y in the plane of a and b): C₁₁ = 127, C₁₂ = 62.9, C₁₃ = 47.2, C₃₃ = 111, C₄₄ = 37.1, C₆₆ = 47.4, C₁₆ = −13.8.", "A polycrystal, by Hill's mean: bulk modulus 75.0 GPa, shear modulus 36.8 GPa, Young's modulus 94.8 GPa, Poisson's ratio 0.29.", "Held at the hybrid's lattice and not its own, and with its atoms relaxed, r²SCAN gives a bulk modulus of 76.1 GPa and a shear modulus of 36.4 GPa."]}, "run_times": {"this_calculation": ["r²SCAN relaxation in a fixed cell for the elastic constants, 5 runs (12 atoms, 128 k-points): from 10 s (4 steps) to 51 s (6 steps) on 16 vCPUs, summing to 2.0 min.", "r²SCANh relaxation in a fixed cell for the elastic constants, 4 runs (12 atoms, 16 k-points): from 37 s (4 steps) to 1.9 min (5 steps) on 16 vCPUs, summing to 4.6 min.", "r²SCAN single point for the elastic constants, 8 runs (12 atoms): from 2 s (16 k-points) to 14 s (128 k-points) on 4 vCPUs (AMD EPYC), summing to 60 s.", "Together these used 1.8 vCPU-hours."]}}